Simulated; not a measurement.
{"formula": "Ba2PdAuSb2", "space_group": "P-6m2", "property": "electric field gradients and quadrupole couplings", "method": {"name": "r²SCAN+rVV10", "program": "our DFT code", "known_error": "These runs use's own PAW data, which differ from the ground state's."}, "notes": ["The gradients are for atoms at rest. Vzz is the tensor's principal value of largest size. A coupling is the size of eQVzz/h, for the isotope's tabulated quadrupole moment Q (Stone, IAEA, INDC(NDS)-0833, 2021). A site's number counts its element's sites in the structure's order.", "Spin–orbit coupling is left out, which can move the gradients at and beside Au and Sb. In our tests it moved some heavy elements' by next to nothing, and Bi's in Bi₂Se₃ by over half."], "caution": "Some of these results are doubtful; see the notes after them.", "structure": {"cell": {"a": 4.661, "c": 9.639}, "sites": [["Ba", "2g", 0, 0, 0.2431], ["Pd", "1c", "1/3", "2/3", 0], ["Au", "1f", "2/3", "1/3", 0.5], ["Sb", "1d", "1/3", "2/3", 0.5], ["Sb", "1e", "2/3", "1/3", 0]], "relaxed_in": "r²SCAN+rVV10", "starting_structure": "a calculated one from the Open Quantum Materials Database"}, "values": {"sites": {"Ba": {"Vzz_1e21_V_per_m2": -3.36, "asymmetry": 0.0, "isotope": "137Ba", "quadrupole_coupling_size_MHz": 19.2, "highest_NQR_line_MHz": 9.6}, "Pd": {"Vzz_1e21_V_per_m2": 5.5, "asymmetry": 0.0, "isotope": "105Pd", "quadrupole_coupling_size_MHz": 87.9, "highest_NQR_line_MHz": 26.4}, "Au": {"Vzz_1e21_V_per_m2": 37.6, "asymmetry": 0.0, "Vzz_axis": "along c", "isotope": "197Au", "quadrupole_coupling_size_MHz": 497, "highest_NQR_line_MHz": 249}, "Sb1": {"Vzz_1e21_V_per_m2": -26.7, "asymmetry": 0.0, "isotope": "121Sb", "quadrupole_coupling_size_MHz": 350, "highest_NQR_line_MHz": 105}, "Sb2": {"Vzz_1e21_V_per_m2": -20.1, "asymmetry": 0.0, "isotope": "121Sb", "quadrupole_coupling_size_MHz": 263, "highest_NQR_line_MHz": 79.0}}}, "ground_state": {"method": "r²SCAN+rVV10", "program": "our DFT code", "energy_above_hull_meV_per_atom": 0, "magnetic_order": "none"}, "notes_on_the_results": {"notes": ["By Löwdin's projections in our DFT code, Au's d orbitals hold 9.68 electrons, and dxy + dx²−y² − (dxz + dyz)/2 − dz² is −0.06, with z along the axis of Vzz. These counts move charge from anions to cations, so they compare only between sites with like neighbours, and to about 0.03 electron. A positive imbalance makes Vzz more positive, but uneven p orbitals, which aren't counted, often outweigh it.", "The gradient at Pd is what is left of large parts that cancel. In our repeats of gradients over 0.3 × 10²¹ V/m² that passed our other checks, our DFT code's and VASP's sizes differed by over a quarter at 3 of 36 sites of Pd.", "The gradient at Au is less sure than the known error says. Those of linear gold(I) were 11 to 38% too small, and those of square-planar gold(III) up to 1.9 mm/s off, most of all where the measured one is near zero.", "At Ba, Pd, Sb1 and Sb2, a coarser mesh of k-points may change the gradient by up to a quarter, or by 0.04 × 10²¹ V/m² where it is small."]}, "run_times": {"this_property": ["Our DFT code, r²SCAN+rVV10 single point with electric field gradients (6 atoms, 2,700 k-points): 46 s on 4 vCPUs (Intel Xeon).", "Our DFT code, r²SCAN+rVV10 single point with electric field gradients on a coarser k-mesh as a check (6 atoms, 1,372 k-points): 46 s on 4 vCPUs (Intel Xeon).", "Our DFT code, r²SCAN+rVV10 single point (6 atoms, 605 k-points): 29 s on 4 vCPUs (AMD EPYC).", "Together these used 8.1 vCPU-minutes."]}}